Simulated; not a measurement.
{"conductor": "PdSi (MnP type)", "space_group": "Pnma (62)", "shape": "a free-standing wire along [100]", "atoms_in_the_bare_cut's_repeat": "Pd3Si3", "nominal_diameter_nm_at_r²SCAN's_lattice": 0.45, "series": ["The wires of PdSi (MnP type) along [100]"], "about": "The ballistic conductance counts the channels that are open along the current, with the atoms at rest. It's the most that this perfect periodic structure could pass, with ideal contacts, and isn't a resistivity: a real line conducts far less once it's longer than a mean free path, and roughness can scatter its surface's states most.", "method": "Plane-wave PAW DFT in VASP, in r²SCAN, PBEsol, RPBE and PBEsol+SOC, at 450 eV, with the datasets Si and Pd, about 11 Å of vacuum and no dipole correction. The structure is r²SCAN's, and in PBEsol and RPBE it's scaled evenly to that method's own bulk volume, without being relaxed again. PBEsol+SOC adds spin–orbit coupling to PBEsol's converged potential, without further self-consistency. The self-consistent run, which gives the work function, has a Gaussian smearing of 0.06 eV, and k-points that span 60 Å or more. In its fixed potential we took the bands and their slopes at 60 k-points in r²SCAN, on a mesh that is 9 times as fine near the Fermi level. Our own script then continued each level linearly across its cell of that mesh, found the chemical potential at 300 K, and averaged the number of open channels over the electrons' energies. The bulk's values are calculated likewise, along the same direction. The nominal diameter and cross-section are those of a cylinder that holds the conductor's atoms at the bulk's mean volume for an atom. The excess energy is at 0 K, over as much of the bulk crystal as its atoms make. 1 fΩ m² is 10⁻¹⁵ Ω m², and one quantum is 77.5 µS.", "structure_found_by": "Of the round cuts of about this diameter through the crystal, we took the one that breaks the fewest bonds for its girth and keeps near the formula, by a count of bonds and not by DFT. It keeps r²SCAN's bulk lattice along its axis, in the shortest repeat. PBEsol relaxed all its atoms, both as cut and from a shaken start with no symmetry. The shaken one ended no lower, to within 4 meV, so r²SCAN then relaxed the other. Longer repeats and other packings weren't searched, so it needn't be the lowest form, and a real wire might reconstruct or break up. r²SCAN's relaxation has 0.1 eV of smearing, and k-points that span 80 Å or more. With those it also tried a start with parallel moments and one with mixed signs. No moment of 0.1 μB stayed that lowers the cell by 3 meV, so the final runs start with no spin. r²SCAN was also searched again with its final run's settings, from parallel and mixed moments, and the lowest settled state is taken if it's over 3 meV lower, in that method alone and with no further relaxation.", "tests": "Our sums gave free electrons' exact conductance within 1% in one, two and three dimensions, but they can miscount at a node or a small gap, usually upwards, unless the mesh there is very fine. Several metals' bulk conductances are within about 1% of those that a second code, our DFT code, gave by another method, and CoSi's and CuAl2's within 3%. A finer mesh moved most tested bulks' by at most about 1%. In six wires, of Cu, Ru, Mo, NiAl, CoSi and NbAs, a cutoff of 600 eV, 5 Å more vacuum or denser k-points in the self-consistent run moved r²SCAN's conductance by at most 1.3%, its excess energy by 0.2% and its work function by 0.09 eV (2%). Two other settings matter more. ", "lab_check": "The conductance hasn't been checked against measurements. The work functions missed our check, on 24 clean faces of ten elements, in films of 1.5 nm or more, against Derry, Kern and Worth's recommended values (as arXiv:1902.07811 quotes them). On average r²SCAN's were 0.28 eV (5.9%) off, PBEsol's 0.20 eV (4.2%) and RPBE's 0.41 eV (8.7%), mostly too low, where our mark was 5%. Their changes between faces were 38 to 43% off, against a mark of 35%, though about 89% had the right sign.", "doubts": ["Some of these results are doubtful; see the notes after them."], "results": {"r²SCAN": {"ballistic_conductance_along": {"[100]": {"in_quanta_of_2e2_over_h": 0.0008, "per_area_of_the_cross_section_per_fOhm_m2": 0.0004, "the_bulk's_per_fOhm_m2": 0.605, "over_the_bulk's": 0.0006, "quanta_with_the_chemical_potential_shifted_by_eV": {"-0.2": 0.32, "-0.1": 0.0096, "+0.1": 0.0271, "+0.2": 0.757}, "conductivity_over_the_bulk's_if_all_states_had_one_lifetime": 0.0001}}, "gap_eV": 0.43, "density_of_states_at_the_chemical_potential_per_eV_and_atom_of_the_conductor": 0.0011, "the_bulk's_density_of_states": 0.25, "work_function_eV": 4.36, "excess_energy_eV_per_atom": 1.327, "excess_energy_per_nominal_surface_J_m2": 1.62}, "PBEsol": {"lengths_scaled_by": 0.9943, "ballistic_conductance_along": {"[100]": {"in_quanta_of_2e2_over_h": 0.0038, "per_area_of_the_cross_section_per_fOhm_m2": 0.0019, "the_bulk's_per_fOhm_m2": 0.604, "over_the_bulk's": 0.0031, "quanta_with_the_chemical_potential_shifted_by_eV": {"-0.2": 0.704, "-0.1": 0.0446, "+0.1": 0.128, "+0.2": 1.43}, "conductivity_over_the_bulk's_if_all_states_had_one_lifetime": 0.0008}}, "gap_eV": 0.35, "density_of_states_at_the_chemical_potential_per_eV_and_atom_of_the_conductor": 0.0048, "the_bulk's_density_of_states": 0.26, "work_function_eV": 4.39, "excess_energy_eV_per_atom": 1.466, "excess_energy_per_nominal_surface_J_m2": 1.81}, "RPBE": {"lengths_scaled_by": 1.0116, "ballistic_conductance_along": {"[100]": {"in_quanta_of_2e2_over_h": 0.0038, "per_area_of_the_cross_section_per_fOhm_m2": 0.0018, "the_bulk's_per_fOhm_m2": 0.581, "over_the_bulk's": 0.0031, "quanta_with_the_chemical_potential_shifted_by_eV": {"-0.2": 0.723, "-0.1": 0.0471, "+0.1": 0.125, "+0.2": 1.35}, "conductivity_over_the_bulk's_if_all_states_had_one_lifetime": 0.0008}}, "gap_eV": 0.35, "density_of_states_at_the_chemical_potential_per_eV_and_atom_of_the_conductor": 0.005, "the_bulk's_density_of_states": 0.273, "work_function_eV": 4.26, "excess_energy_eV_per_atom": 1.015, "excess_energy_per_nominal_surface_J_m2": 1.21}, "PBEsol+SOC": {"lengths_scaled_by": 0.9943, "ballistic_conductance_along": {"[100]": {"in_quanta_of_2e2_over_h": 0.0045, "per_area_of_the_cross_section_per_fOhm_m2": 0.0022, "the_bulk's_per_fOhm_m2": 0.601, "over_the_bulk's": 0.0037, "quanta_with_the_chemical_potential_shifted_by_eV": {"-0.2": 0.73, "-0.1": 0.0516, "+0.1": 0.145, "+0.2": 1.31}, "conductivity_over_the_bulk's_if_all_states_had_one_lifetime": 0.001}}, "gap_eV": 0.33, "density_of_states_at_the_chemical_potential_per_eV_and_atom_of_the_conductor": 0.0054, "the_bulk's_density_of_states": 0.261}}, "agreement_on_the_conductance_per_area": {"[100]": {"range_across_methods_as_percent_of_their_mean": 117, "it_is": "below the bulk's in every method"}}, "inside_the_wire": {"about": "In r²SCAN.", "a_bond_joins_atoms_of_the_ideal_cut_within_A": 2.93, "percent_of_the_bulk's_bonds_lost": 52, "mean_change_in_a_bond's_length_percent": -5.3, "widest_distance_across_between_nuclei_A": 3.5, "percent_of_atoms_that_lost_a_bond": 100}, "structure_in_r²SCAN": {"repeat_A": [[5.5894, 0.0, 0.0]], "currents'_directions": {"[100]": [1.0, 0.0, 0.0]}, "atoms_A": [["Pd", 0.189, 4.432, 7.128], ["Si", 3.795, 3.937, 6.026], ["Si", 1.641, 2.882, 6.14], ["Pd", 2.804, 3.783, 8.165], ["Pd", -0.428, 2.228, 5.418], ["Si", 2.211, 5.538, 6.613]]}, "notes_on_the_results": {"doubts": ["An atom moved by 0.7 Å from the ideal cut, so this has partly rebuilt itself, and may no longer have the named faces or the crystal's packing.", "In r²SCAN, PBEsol, RPBE and PBEsol+SOC it has a gap, so only thermal carriers conduct, and their number is very unsure, as these functionals usually underestimate gaps. The work function is then counted from within that gap."]}, "run_times": ["r²SCAN relaxation of a bulk crystal, in VASP, 2 runs (8 atoms): 133 to 293 s each on 16 vCPUs (AMD EPYC).", "r²SCAN bands of a bulk crystal, in VASP (8 atoms): 978 s on 32 vCPUs (AMD EPYC).", "PBEsol relaxation of a bulk crystal, in VASP, 2 runs (8 atoms): 43 to 218 s each on 16 vCPUs (Intel Xeon).", "PBEsol bands of a bulk crystal, in VASP (8 atoms): 445 s on 32 vCPUs (AMD EPYC).", "RPBE relaxation of a bulk crystal, in VASP, 2 runs (8 atoms): 90 to 262 s each on 16 vCPUs (AMD EPYC, Intel Xeon).", "RPBE bands of a bulk crystal, in VASP (8 atoms): 380 s on 32 vCPUs (AMD EPYC).", "PBEsol bands with spin–orbit coupling of a bulk crystal, in VASP (8 atoms): 1,431 s on 32 vCPUs (AMD EPYC).", "PBEsol relaxation of a wire, in VASP, 2 runs (6 atoms): 168 to 179 s each on 16 vCPUs (AMD EPYC).", "r²SCAN relaxation of a wire, in VASP (6 atoms): 289 s on 16 vCPUs (AMD EPYC).", "r²SCAN single point of a wire, in VASP, 4 runs (6 atoms): 167 to 277 s each on 16 vCPUs (AMD EPYC, Intel Xeon).", "r²SCAN bands of a wire, in VASP (6 atoms): 656 s on 16 vCPUs (AMD EPYC).", "r²SCAN single point of a bulk crystal, in VASP (8 atoms): 484 s on 16 vCPUs (AMD EPYC).", "PBEsol bands of a wire, in VASP (6 atoms): 202 s on 16 vCPUs (AMD EPYC).", "PBEsol single point of a bulk crystal, in VASP (8 atoms): 151 s on 16 vCPUs (AMD EPYC).", "RPBE bands of a wire, in VASP (6 atoms): 252 s on 16 vCPUs (AMD EPYC).", "RPBE single point of a bulk crystal, in VASP (8 atoms): 105 s on 16 vCPUs (AMD EPYC).", "PBEsol bands with spin–orbit coupling of a wire, in VASP (6 atoms): 670 s on 16 vCPUs (AMD EPYC)."]}